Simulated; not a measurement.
{"formula": "C21H15N3O", "space_group": "P-1", "property": "refractive index and optical absorption", "method": {"name": "r²SCAN+rVV10 by independent particles, moved to HSE06's gap, without excitons, local fields, phonons or spin–orbit coupling", "program": "dft", "known_error": "In our tests on three crystals of molecules or rare-gas atoms the refractive index was 6 to 9% too high, partly because their relaxed cells are denser than the measured ones."}, "notes": ["Local fields, which are strong in a molecule or a molecular ion, would lower the index most along its bonds, and can halve the birefringence, though they hardly changed a carbonate's.", "The onsets rest on HSE06's gap, which is too narrow in such crystals, and leave out excitons, which lower a real edge and so take back much of that error, or reverse it. In our two tests, that gap lay 0.3 and 0.4 eV above the measured edge of absorption.", "Coordinates of k are in the reciprocal axes of the conventional cell.", "The remaining notes are on the crystal's structure and ground state.", "In a crystal of molecules, the gap in r²SCAN+rVV10 was typically 35 to 45% narrower than by G₀W₀ in our tests."], "structure": {"cell": {"a": 5.912, "b": 10.843, "c": 12.153, "alpha": 78.02, "beta": 78.02, "gamma": 86.17}, "sites": [["C", "2i", 0.0125, 0.157, 0.2922], ["C", "2i", 0.0482, 0.323, 0.7474], ["C", "2i", 0.0517, 0.6812, 0.1328], ["C", "2i", 0.0605, 0.2186, 0.0544], ["C", "2i", 0.1309, 0.848, 0.8786], ["C", "2i", 0.1441, 0.1594, 0.463], ["C", "2i", 0.155, 0.8788, 0.7604], ["C", "2i", 0.2038, 0.224, 0.2255], ["C", "2i", 0.227, 0.2542, 0.1068], ["C", "2i", 0.251, 0.5517, 0.2997], ["C", "2i", 0.2576, 0.2473, 0.7437], ["C", "2i", 0.2784, 0.2029, 0.859], ["C", "2i", 0.321, 0.5664, 0.767], ["C", "2i", 0.3503, 0.5589, 0.1803], ["C", "2i", 0.3694, 0.4817, 0.3831], ["C", "2i", 0.3715, 0.9068, 0.2017], ["C", "2i", 0.391, 0.865, 0.3164], ["C", "2i", 0.4258, 0.2138, 0.6557], ["C", "2i", 0.42, 0.5756, 0.6497], ["C", "2i", 0.4344, 0.502, 0.8502], ["C", "2i", 0.4645, 0.1274, 0.8873], ["H", "2i", 0.0927, 0.119, 0.5537], ["H", "2i", 0.1468, 0.2621, 0.4503], ["H", "2i", 0.1535, 0.6105, 0.792], ["H", "2i", 0.2601, 0.8763, 0.9192], ["H", "2i", 0.2242, 0.966, 0.1817], ["H", "2i", 0.302, 0.9317, 0.708], ["H", "2i", 0.2612, 0.8931, 0.3842], ["H", "2i", 0.2876, 0.4756, 0.4726], ["H", "2i", 0.3165, 0.1222, 0.4308], ["H", "2i", 0.3349, 0.254, 0.2638], ["H", "2i", 0.3774, 0.3049, 0.0552], ["H", "2i", 0.3271, 0.6274, 0.5856], ["H", "2i", 0.3601, 0.4981, 0.9401], ["H", "2i", 0.4139, 0.2496, 0.567], ["H", "2i", 0.4814, 0.0977, 0.9759], ["O", "2i", 0.0236, 0.8779, 0.5918], ["N", "2i", 0.0481, 0.6123, 0.3352], ["N", "2i", 0.091, 0.246, 0.9329], ["N", "2i", 0.2448, 0.6244, 0.0952]], "relaxed_in": "r²SCAN+rVV10", "starting_structure": "a measured one from the Crystallography Open Database"}, "values": {"refractive_index_at_long_wavelengths": 1.94, "electronic_permittivity": 3.77, "refractive_index_at_589_nm": 2.06, "refractive_index_at_589_nm_by_polarisation": {"at 27° from b": 1.64, "at 23° from c": 2.06, "at 32° from a": 2.41}, "birefringence_at_long_wavelengths": 0.591, "birefringence_at_589_nm": 0.773, "abbe_number": 8.5, "onset_of_direct_absorption_at_1_per_μm_eV": 3.08, "onset_above_band_gap_eV": 0.06, "onset_of_direct_absorption_at_10_per_μm_eV": 3.11, "direct_absorption_at_589_nm_per_μm": 0, "efficiency_of_an_ideal_solar_cell_0.5_μm_thick_by_direct_absorption_percent": 3.1}, "ground_state": {"method": "r²SCAN+rVV10", "program": "dft", "energy_above_hull_meV_per_atom": 205, "magnetic_order": "none"}, "notes_on_the_results": {"notes": ["Every transition is moved up by 0.69 eV, which makes the least direct gap 3.08 eV, as in HSE06. The band gap in HSE06 is 3.02 eV, and without phonons nothing is absorbed between the two.", "The transition across r²SCAN+rVV10's least direct gap, at a point near k = (0.32, 0.1, 0.36), is weak: its Kane energy 2|p|²/m is 0.12 eV, as a mean over polarisations. That is summed over the 2 transitions within about 0.03 eV of the lowest. The first transition at that point whose mean Kane energy is 1 eV or more lies 0.76 eV higher. But absorption is strong just above that gap, so the transition across the least direct gap doesn't describe the edge.", "The polarisations' onsets lie close together: their spread, from where one reaches 1 per μm to where all do, is 0.01 eV.", "Up to 10 eV, the mean ε₂, smoothed by 0.1 eV, has peaks of 4.4 at 3.5 eV, 4.3 at 4.9 eV, 3.4 at 6.3 eV and 1.7 at 7.2 eV.", "Sunlight (AM1.5G) offers 1.7 mA/cm² above the band gap of 3.02 eV, of which a film 500 nm thick on a mirror, with no reflection at its front, absorbs 1.2 by direct transitions. With only the radiative loss of a perfect absorber with that gap, a film's efficiency would be 3.1%."]}, "run_times": {"this_property": ["HSE06 single point with band energies (80 atoms, 12 k-points, bands at 6 k-points): 27 s on 32 vCPUs (AMD EPYC).", "r²SCAN+rVV10 single point with independent-particle optics (80 atoms, 24 k-points, 12-point k-mesh for the optics, 306 bands, k·p interpolation between the k-points): 74 s on 16 vCPUs (Intel Xeon).", "r²SCAN+rVV10 single point with independent-particle optics (80 atoms, 24 k-points, 1 k-point for the optics, 102 empty bands): 31 s on 16 vCPUs (Intel Xeon).", "Together these used 42 vCPU-minutes."]}}